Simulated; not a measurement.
{"formula": "Zr6Ru7Al16", "space_group": "Fm-3m", "property": "surface energy and work function", "of": {"face": "(1 0 0)", "terminations": ["4 Al, with 4 Al at 0.55 Å and Zr at 1.02 Å beneath it as cut", "Zr4Ru3, with 4 Al at 1.47 Å beneath it as cut"]}, "method": {"name": "r²SCAN on a slab", "program": "dft", "known_error": "In our r²SCAN tests on four faces of Fe and Ni, work functions were 0.25 to 1.0 eV too low, and Fe's mean surface energy matched measurement; other magnets' are untested."}, "notes": ["The slab was started in the crystal's magnetic order, and no other was tried at the face.", "The surface stress is rough: in our test on one face of a metal, it went from 0.8 to 1.9 N/m with the mesh and the thickness.", "The cut breaks 21.1 Zr–Al (2.91 to 2.98 Å), 15.8 Ru–Al (2.50 to 2.71 Å), 5.3 Al–Al (2.94 Å), 5.3 Zr–Ru (3.11 Å) and 5.3 Zr–Zr (3.56 Å) bonds per nm², for the two new faces together.", "The slab's two sides differ, so its energy and stress are their means, and any pair of numbers is in the order of the terminations.", "The slab is bare and stoichiometric. A learned potential (PET-OMat) chose its cut and starting positions, from which r²SCAN relaxed it, with its middle held. A reconstruction may have been missed, and no other thickness was tried."], "caution": "The crystal's structure or ground state is in some doubt; see the notes after the results.", "structure": {"cell": {"a": 12.293}, "sites": [["Zr", "24e", 0.2943, 0, 0], ["Ru", "4a", 0, 0, 0], ["Ru", "24d", 0, 0.25, 0.25], ["Al", "32f", 0.1194, 0.1194, 0.1194], ["Al", "32f", 0.3353, 0.3353, 0.3353]], "relaxed_in": "r²SCAN", "starting_structure": "a calculated one from the Materials Project", "slab": {"atoms": 58, "thickness_A": 12.2, "surface_cell": {"a": 8.71, "b": 8.71, "gamma": 90.0}}}, "values": {"mean_surface_energy_J_per_m2": 2.1, "work_function_eV": [3.73, 3.7], "mean_tensile_surface_stress_averaged_over_directions_N_per_m": 1.8, "outer_atoms_move_out_from_slab_middle_A": [{"Al": -0.27}, {"Zr": -0.22, "Ru": -0.08}]}, "ground_state": {"method": "r²SCAN", "program": "dft", "energy_above_hull_meV_per_atom": 23, "magnetic_order": "antiferromagnetic"}, "notes_on_the_results": {"notes": ["Another cut of this face gives 2.04 J/m², as the mean of its two sides.", "The remaining notes are on the crystal's structure and ground state.", "Only some starts reach its moments, and DFT often gives such a metal moments that the real one lacks, so this one's may not be real.", "In its magnetic order, a distortion strains the crystal by up to 0.4% and shifts atoms by up to 0.03 Å, which is averaged out in the structure that is given."]}, "run_times": {"this_property": ["The learned potential PET-OMat, first guess at the structure, which DFT may not use (58 atoms): 10 s on 4 vCPUs (Intel Xeon).", "The learned potential PET-OMat, screening and relaxations of candidate slabs, 5 runs: from 10 s (at most 96 atoms) to 3.4 min (at most 175 atoms, 5 faces) on 16 vCPUs, summing to 7.7 min.", "r²SCAN relaxation in a fixed cell, 6 runs (spin-polarised, cell with vacuum): from 2.2 min (58 atoms, 25 k-points, 7 steps) to 20 min (116 atoms, 15 k-points, 11 steps) on 16 vCPUs, summing to 53 min.", "r²SCAN relaxation in a fixed cell (116 atoms, 15 k-points, spin-polarised, cell with vacuum, 12 steps): 46 s on one H100 GPU.", "r²SCAN single point, 4 runs (spin-polarised): from 7 s (58 atoms, 294 k-points) to 24 s (116 atoms, 28 k-points, cell with vacuum) on one H100 GPU, summing to 61 s.", "r²SCAN single point, 5 runs (spin-polarised): from 3.1 min (58 atoms, 49 k-points, cell with vacuum) to 15 min (116 atoms, 35 k-points, cell with vacuum) on 16 vCPUs, summing to 38 min.", "Together these used 26 vCPU-hours and 1.8 min of an H100.", "These runs were for 6 cuts of its faces together."]}}